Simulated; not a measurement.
{"formula": "TbTaO4", "space_group": "C2/c", "property": "point defect", "of": {"defect": "Ti on Ta's site"}, "method": {"name": "r²SCAN supercell at one k-point, searched from several starting structures in PBEsol, relaxed in VASP, given its energies by single points in our DFT code, corrected for its size, and set against HSE06's band edges", "program": "VASP 6.6.1 for the supercells' structures, with our DFT code for their energies, our DFT code for the band edges and the permittivity, and pydefect 0.10.1 for the correction", "known_error": "Twenty-four acceptors' levels were 0.26 eV from measured ones on average, and mostly too deep, and localised holes were up to 0.8 eV too deep; formation energies were 0.5 eV off for Schottky and Frenkel pairs, nearly all in halides, and a like calculation of neutral oxygen vacancies was 0.8 eV off. All those tests but the oxygen vacancies' had VASP's energies for the supercells, and not our DFT code's. The cells weren't relaxed again in our DFT code, which would usually change the energies only slightly. A capture's relaxation and emission peak are more sensitive to that."}, "notes": ["Charges from +3 to −2 were calculated, in a supercell of 60 atoms whose images lie 9.9 Å apart. There, at one mean-value k-point, away from Γ, VASP relaxed 17 defect structures with PBEsol, and then, with r²SCAN, the best at each charge that the defect held. A relaxation stops, often at its first step in the second functional, once it is predicted to gain under 4 meV more in the first or 8 meV in the second, and that gain is counted. One that runs out of steps may have up to 50 meV left. The size correction (after Kumagai and Oba) uses a static permittivity of 13 to 30 by axis.", "The competing phases have Tb only as trivalent, so a real phase with another valence could raise the defect's least cost.", "The remaining notes are on the crystal's structure and ground state.", "Tb is calculated as trivalent, with its 4f electrons held in the core, so their moment and levels are left out. Its PAW file is pslibrary's, regenerated with an added f projector that was set by agreement with VASP.", "Tb's filled 4f level can really lie above the anions' bands, and narrow the gap greatly.", "The gap in r²SCAN is usually too narrow, unless a real 4f level lies inside it.", "The ground state's values with spin–orbit coupling are our DFT code's without it, plus the changes that VASP finds in r²SCAN, since our DFT code can't add it with our PAW files that hold 4f electrons in the core."], "caution": "Some of these results are doubtful; see the notes after them.", "values": {"host_band_gap_eV": 5.71, "stable_charges": null, "transition_levels": [{"charges": "+2/0", "above_valence_band_eV": null, "below_conduction_band_eV": null}, {"charges": "0/-1", "above_valence_band_eV": 1.12, "below_conduction_band_eV": 4.59, "kind": "hole localised at the defect"}, {"charges": "-1/-2", "above_valence_band_eV": 5.24, "below_conduction_band_eV": 0.47}], "formation_energy_with_fermi_level_at_valence_band_top_eV": {"+2": 0.13, "+1": null, "0": 1.55, "-1": 2.67, "-2": 7.91}, "formation_energy_with_fermi_level_in_mid_gap_eV": -0.19, "growth_for_these_energies": {"favours_the_defect": "most", "chemical_potentials_from_elements_at_0_K_eV": {"Ti": -7.89, "Ta": -8.59}, "in_equilibrium_with": ["O₂ gas at 1000 K and 1 bar", "solid Tb₂Ti₂O₇ from the Materials Project"]}, "unpaired_electrons": {"+2": 1, "0": 1, "-1": 0, "-2": 1}, "capture_of_a_carrier": {"charge_before": 0, "captures": "electron", "zero_phonon_line_eV": 4.59, "relaxation_energy_eV": 1.19, "mean_phonon_energy_meV": 52, "huang_rhys_factor": 22.8, "classical_barrier_to_nonradiative_capture_eV": 2.42, "emission_peak_if_radiative_eV": 3.4, "emission_width_at_300_K_eV": 0.67}}, "structure": {"cell": {"a": 7.01, "b": 10.995, "c": 5.07, "beta": 130.61}, "sites": [["Tb", "4e", 0, 0.1313, 0.25], ["Ta", "4e", 0, 0.6017, 0.25], ["O", "8f", 0.1564, 0.2905, 0.6602], ["O", "8f", 0.2421, 0.4686, 0.21]], "relaxed_in": "r²SCAN", "starting_structure": "a calculated one from the Materials Project"}, "ground_state": {"method": "r²SCAN", "program": "our DFT code", "energy_above_hull_meV_per_atom": 0, "magnetic_order_without_4f_moments": "none"}, "notes_on_the_results": {"notes": ["Aligned by the mean electrostatic potential, HSE06's valence-band top lies 0.71 eV below r²SCAN's, and its conduction-band bottom 0.35 eV above r²SCAN's, whose gap is 4.64 eV with the supercell's settings. These values leave out spin–orbit coupling, which narrows the ground state's gap by 0.04 eV. The 4f electrons of Tb are held in the core, so any band edge, level or trapping that they would bring is left out. Unless it is said below, a deep level stays put while those edges move, so its depth changes by that edge's shift.", "The formation energies and levels are from single points in our DFT code with r²SCAN, at the same k-point, on the structures that VASP relaxed: the perfect cell's and the defect's at charges of +2, +1, 0, −1 and −2, and also as the trapped hole distorts it. The elements' energies are our DFT code's too, as the chemical potentials are. The structures, the spins, the orbitals that decide which states count and the relaxation that follows a capture are VASP's. So are r²SCAN's own gap and band edges above, and the energy by which the perfect crystal traps a carrier, which therefore compares only roughly with the energies here. Our DFT code holds the 4f electrons of Tb in the core too, with an f projector that was set by agreement with VASP.", "The level (+2/0) isn't settled, since if the localised hole comes out too deep, it comes out too near the valence band. At the level (0/−1) the hole is localised on a single O (one with 2 Tb and 1 Ti neighbours). Its energy is taken from the orbital that it empties, in the distorted cell with that orbital filled, since r²SCAN would spread it out, and moves with the valence-band top from r²SCAN to HSE06.", "At a charge of −1, it has 4 O at 1.81 to 1.94 Å, where Ta had 4 O at 1.86 to 1.94 Å. At a charge of −2, with one unpaired electron and 88% of the atoms' spin on one Ti, it has 4 O at 1.90 to 2.03 Å, where Ta had 4 O at 1.86 to 1.94 Å. At a charge of +2, with one unpaired electron and 70% of the atoms' spin on two O, it has 6 O at 1.86 to 2.03 Å, where Ta had 4 O at 1.86 to 1.94 Å, and lies 0.5 Å off the site, and one O atom has moved 1.2 Å off its site, and two O have formed a bond of 1.38 Å. At a charge of 0 the defect has the localised hole. 71% of its orbital is on one O, with 7% on another O nearby. The first O's bond to Ti, of 1.81 Å, lengthens by 0.19 Å, and its 2 bonds to Tb, of 2.28 to 2.37 Å, lengthen by 0.09 Å.", "At a charge of +1 it or the atoms near it can rearrange, but the best such structure that was found didn't come out stable: it has 6 O at 1.89 to 2.04 Å, where Ta had 4 O at 1.86 to 1.94 Å, and lies 0.4 Å off the site, and 2 O atoms have moved 0.7 Å off their sites, and two O have formed a bond of 1.50 Å.", "At a charge of 0 the defect can capture an electron from the conduction-band bottom, which frees 4.59 eV. The atoms then move, by 2.5 amu^½ Å in mass-weighted distance, and give 1.19 eV to phonons, so the emission peaks at 3.40 eV. Of that relaxation, 0.37 eV is the correction for the cell's size, mostly for the ions' polarisation beyond it. The motion and its forces are only those within the cell. By the forces that set off that motion, the phonons' mean energy is 52 meV, and so the Huang–Rhys factor is 23. That makes the band 0.59 eV wide at half its height in the cold, and 0.67 eV at 300 K. The two states' parabolas cross 2.4 eV up, which is the classical barrier to capture without light. Any error in HSE06's gap passes into these energies. Stiff modes rule the phonons' mean energy, so the Huang–Rhys factor is a lower bound. This isn't the light of a transition within Ti's own d or f shells, which wasn't calculated. The electron is taken from its band's edge, though by this method it first traps itself in this crystal, by 0.62 eV, which would lower the zero-phonon line by as much. In our tests in GaN, this method's emission peaks were 0.15 to 0.9 eV too low.", "Where Ti has a partly filled d or f shell, its levels are less sure, since r²SCAN misplaces such a shell. A real Tb ion may take a hole itself, and turn tetravalent, so a state or level that has holes on other atoms may not be real.", "By this method a hole also traps itself in the perfect crystal, by 0.45 eV, so no more than the rest of its depth binds it to the defect.", "O₂ is taken as no richer than at 1000 K and 1 bar, and all else is at 0 K. With the Fermi level less than 3.04 eV below the conduction-band bottom its energy is below zero, so it would form until it had pushed the Fermi level back.", "By this method, the last electron at a charge of −2 is bound hardly more deeply, if at all, than one that traps itself in the perfect crystal, which gains 0.62 eV with its self-interaction avoided. So it may belong or pass to the host, and that charge may not be stable. Only the nearest neighbours are listed, so longer bonds may be left out. In such a compound of Ta, HSE06's gap may be too wide as well as too narrow, and the levels' depths err with it. The edges' error also passes into the formation energies of charged states, and of those with a shallow or localised carrier.", "Another form of this crystal is 4 meV per atom lower, so this one may be unstable to a distortion that this supercell can't hold.", "With two or more holes, this defect may have a lower structure than the search found, since two O atoms can then bond, and not every pair was tried. So the values that this is likeliest to change aren't given, and the others are for the structures that were found."]}, "run_times": {"this_property": ["Our DFT code, r²SCAN single point (12 atoms, 75 k-points): 6 s on 4 vCPUs (AMD EPYC).", "Our DFT code, HSE06 single point with band energies (12 atoms, 45 k-points, bands at 5 k-points): 50 s on 16 vCPUs (AMD EPYC).", "Our DFT code, r²SCAN single point with band energies (12 atoms, 128 k-points, bands at 4 k-points): 6 s on 4 vCPUs (AMD EPYC).", "Our DFT code, r²SCAN DFPT Γ-point phonons, permittivity and Born charges with their ground state (12 atoms, 75 k-points, 144-point k-mesh for the field's response in a reduced basis, 672-point k-mesh for the sum of the electric susceptibility): 3.7 min on 16 vCPUs (AMD EPYC).", "pydefect, finite-size charge corrections, 27 runs: 2 to 3 s each on 4 vCPUs, summing to 55 s.", "Our DFT code, r²SCAN single point, 7 runs (60 atoms, 1 k-point): from 5 s to 19 s (spin-polarised, charged cell) on 16 vCPUs (Intel Xeon), summing to 94 s.", "Our DFT code, r²SCAN single point with band energies (12 atoms, 128 k-points, bands at 15 k-points): 13 s on 16 vCPUs (Intel Xeon).", "Its runs, timed or not, include those on the perfect crystal, and any on an element, but not those behind its hull of competing phases."]}}